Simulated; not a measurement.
{"formula": "SrCrO4", "space_group": "I4_1/a", "property": "infrared spectrum", "method": {"name": "r²SCAN, from the harmonic vibrations at Γ and the Born charges", "program": "dft", "known_error": "In our tests of r²SCAN on 200 measured infrared and Raman lines of 41 crystals, half of the frequencies were within 1.6% and nine in ten within 7%, soft ones worst, but no intensity was compared with a measurement."}, "notes": ["By symmetry, the optical modes are 3Ag + 5Bg + 5Eg, seen in Raman spectra alone; 4Au + 4Eu, seen in infrared spectra alone; and 3Bu, seen in neither.", "Only a few kinds of bond are examined in naming a mode's motion, so it may also stretch others.", "The lines are at their harmonic, transverse frequencies. Stability away from Γ wasn't calculated. Intensities are areas, averaged over directions and for a mole of the formula as it's written. A relative one has the largest as 100, and is null where symmetry forbids the line. Brackets give the direction of the field that is absorbed. Only the main shares of the kinetic energy are given.", "The remaining notes are on the crystal's structure and ground state.", "In a chromate or an alkali metal's vanadate, the gap in r²SCAN can be too wide, as four were by 15 to 23% in our tests."], "structure": {"origin_choice": 2, "cell": {"a": 5.189, "c": 12.325}, "sites": [["Sr", "4a", 0, 0.25, 0.125], ["Cr", "4b", 0, 0.25, 0.625], ["O", "16f", 0.1067, 0.0101, 0.6995]], "relaxed_in": "r²SCAN", "starting_structure": "a calculated one from the Open Quantum Materials Database"}, "values": {"infrared_active_lines": 8, "strongest_line_cm-1": 904, "its_intensity_km_per_mol": 1909, "total_intensity_km_per_mol": 3501, "highest_polar_longitudinal_frequency_cm-1": 993, "lines": [{"frequency_cm-1": 89, "symmetry": "Eg", "relative_intensity": null, "raman_active": true, "kinetic_energy": "Sr 55%, O 35%"}, {"frequency_cm-1": 100, "symmetry": "Eu (⊥ c)", "relative_intensity": 9, "raman_active": false, "kinetic_energy": "O 70%, Sr 25%"}, {"frequency_cm-1": 121, "symmetry": "Bg", "relative_intensity": null, "raman_active": true, "kinetic_energy": "Sr 47%, Cr 30%, O 23%"}, {"frequency_cm-1": 132, "symmetry": "Eg", "relative_intensity": null, "raman_active": true, "kinetic_energy": "O 40%, Sr 39%, Cr 21%"}, {"frequency_cm-1": 156, "symmetry": "Au (∥ c)", "relative_intensity": 8, "raman_active": false, "kinetic_energy": "Sr 56%, Cr 22%, O 22%"}, {"frequency_cm-1": 164, "symmetry": "Ag", "relative_intensity": null, "raman_active": true, "kinetic_energy": "O 100%", "motion": "turns CrO₄ groups"}, {"frequency_cm-1": 170, "symmetry": "Bg", "relative_intensity": null, "raman_active": true, "kinetic_energy": "Sr 53%, Cr 24%, O 23%"}, {"frequency_cm-1": 175, "symmetry": "Eu (⊥ c)", "relative_intensity": 13, "raman_active": false, "kinetic_energy": "O 56%, Sr 32%"}, {"frequency_cm-1": 215, "symmetry": "Eg", "relative_intensity": null, "raman_active": true, "kinetic_energy": "O 76%, Cr 18%", "motion": "turns CrO₄ groups"}, {"frequency_cm-1": 240, "symmetry": "Bu", "relative_intensity": null, "raman_active": false, "kinetic_energy": "O 100%", "motion": "turns CrO₄ groups"}, {"frequency_cm-1": 358, "symmetry": "Au (∥ c)", "relative_intensity": 2, "raman_active": false, "kinetic_energy": "O 82%, Cr 18%", "motion": "bends CrO₄ groups"}, {"frequency_cm-1": 366, "symmetry": "Ag", "relative_intensity": null, "raman_active": true, "kinetic_energy": "O 100%", "motion": "bends CrO₄ groups"}, {"frequency_cm-1": 373, "symmetry": "Bg", "relative_intensity": null, "raman_active": true, "kinetic_energy": "O 100%", "motion": "bends CrO₄ groups"}, {"frequency_cm-1": 395, "symmetry": "Eu (⊥ c)", "relative_intensity": 2, "raman_active": false, "kinetic_energy": "O 79%, Cr 21%", "motion": "bends CrO₄ groups"}, {"frequency_cm-1": 399, "symmetry": "Bg", "relative_intensity": null, "raman_active": true, "kinetic_energy": "O 87%", "motion": "bends CrO₄ groups"}, {"frequency_cm-1": 400, "symmetry": "Bu", "relative_intensity": null, "raman_active": false, "kinetic_energy": "O 100%", "motion": "bends CrO₄ groups"}, {"frequency_cm-1": 421, "symmetry": "Au (∥ c)", "relative_intensity": 0, "raman_active": false, "kinetic_energy": "O 97%", "motion": "bends CrO₄ groups"}, {"frequency_cm-1": 424, "symmetry": "Eg", "relative_intensity": null, "raman_active": true, "kinetic_energy": "O 85%", "motion": "bends CrO₄ groups"}, {"frequency_cm-1": 883, "symmetry": "Eg", "relative_intensity": null, "raman_active": true, "kinetic_energy": "O 64%, Cr 36%", "motion": "stretches Cr–O antisymmetrically"}, {"frequency_cm-1": 890, "symmetry": "Au (∥ c)", "relative_intensity": 50, "raman_active": false, "kinetic_energy": "O 68%, Cr 32%", "motion": "stretches Cr–O antisymmetrically"}, {"frequency_cm-1": 904, "symmetry": "Eu (⊥ c)", "relative_intensity": 100, "raman_active": false, "kinetic_energy": "O 65%, Cr 35%", "motion": "stretches Cr–O antisymmetrically"}, {"frequency_cm-1": 908, "symmetry": "Bu", "relative_intensity": null, "raman_active": false, "kinetic_energy": "O 100%", "motion": "stretches Cr–O symmetrically"}, {"frequency_cm-1": 912, "symmetry": "Ag", "relative_intensity": null, "raman_active": true, "kinetic_energy": "O 100%", "motion": "stretches Cr–O symmetrically"}, {"frequency_cm-1": 948, "symmetry": "Bg", "relative_intensity": null, "raman_active": true, "kinetic_energy": "O 67%, Cr 33%", "motion": "stretches Cr–O antisymmetrically"}]}, "ground_state": {"method": "r²SCAN", "program": "dft", "energy_above_hull_meV_per_atom": 14, "magnetic_order": "none"}, "notes_on_the_results": {"notes": ["The Born charges, as means over directions and each element's atoms, are 2.95 for Sr, 3.27 for Cr and −1.56 for O. A line's dipole needn't follow from the mean Born charges, since their principal values run from −3.06 to −0.69 for O.", "The remaining notes are on the crystal's structure and ground state.", "The crystal lies 14 meV per atom above another structure of this formula, a measured one (COD 9014695) in space group P2_1/c."]}, "run_times": {"this_property": ["r²SCAN DFPT Γ-point phonons, permittivity and Born charges with their ground state (12 atoms, 128 k-points, further k-points of its own for the field's response): 23 s on 16 vCPUs (AMD EPYC)."]}}